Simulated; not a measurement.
{"formula": "MgZr2Cu2", "space_group": "P4/mbm", "property": "optical response and colour of a metal", "method": {"name": "r²SCAN", "program": "dft", "known_error": "In our tests on 21 metals, its reflectance near 633 nm missed the measured one by 4 percentage points in the median, but by 19 to 28 in copper, TiN and AuAl₂, and in an earlier test by 38 in VN."}, "notes": ["The spectrum is that of independent particles, without local fields or spin–orbit coupling. The free electrons' damping isn't calculated, but taken as 0.1 eV. The transitions between bands are smeared by 0.1 eV, and their lifetimes, which would smooth peaks and dips, are left out.", "A reflectance is a flat surface's at normal incidence, and the colour is that of its mirror reflection in daylight. They and ε are means over polarisations. The film is free-standing and has that mean ε, and the sunlight is AM1.5G. The sphere is far smaller than the wavelength, and a value for a range is a mean over photon energy.", "The lowest plasmon is taken as the first energy at which ε₁ rises through zero with an ε₂ under 2, or under 5 if that zero is sharp. The strongest peak of energy loss can lie far higher. Over 8 eV ε₁ often grazes zero, so the plasmon can be many eV wide, and another zero could have counted. Its energy hasn't been tested against measurement."], "caution": "Some of these results are doubtful; see the notes after them.", "structure": {"cell": {"a": 7.35, "c": 3.343}, "sites": [["Mg", "2a", 0, 0, 0], ["Zr", "4h", 0.1709, 0.6709, 0.5], ["Cu", "4g", 0.3766, 0.8766, 0]], "relaxed_in": "r²SCAN", "starting_structure": "a calculated one from the Alexandria database"}, "values": {"unscreened_plasma_energy_of_free_electrons_eV": 2.78, "least_unscreened_plasma_energy_over_polarisations_eV": 2.06, "polarisation_of_plasmon_and_onset": "along c", "lowest_plasmon_eV": 14.63, "interband_onset_eV": null, "reflectance_percent": {"450 nm": 53, "550 nm": 54, "633 nm": 58, "650 nm": 58}, "permittivity_at_633_nm": {"ε1": -3.6, "ε2": 20}, "interband_ε2": {"0.5 eV": 63, "0.75 eV": 47, "1 eV": 41, "1.25 eV": 30, "1.5 eV": 24, "2 eV": 19, "3 eV": 11, "5 eV": 6.3}, "plasmonic_quality_−ε1/ε2_at_633_nm": 0.18, "colour_CIELAB": {"L*": 78, "a*": 2, "b*": 1, "C*": 2}, "sunlight_absorbed_by_an_opaque_piece_percent": 42, "daylight_through_a_10_nm_film_percent": 26, "width_of_hyperbolic_range_eV": 0.0, "absorption_of_a_small_sphere_in_water_um2_per_um3": {"400 to 700 nm": 17, "700 to 1350 nm": 5.1}, "mean_interband_ε2_from_800_to_2500_nm": 40}, "ground_state": {"method": "r²SCAN", "program": "dft", "energy_above_hull_meV_per_atom": 16, "magnetic_order": "antiferromagnetic", "kind_of_order_is_decided_in_this_method": false}, "notes_on_the_results": {"notes": ["The free electrons' plasma energy is 2.78 eV (2.4 across c and 3.4 along c). The plasmon is given for light polarised along c, where the crystal conducts best. That polarisation's ε₁ first rises through zero at 0.54 eV, but with an ε₂ of 67 that is too damped to count as a plasmon. The lowest zero that is sharp, or has little loss, is the plasmon at 14.63 eV.", "For light polarised along c, the ε₂ of the transitions between bands is already over 1 at 0.3 eV, the lowest energy that is looked at, so no onset is given. A clear window, in which it stays under 1 just above the plasmon, is looked for only where the plasmon lies under 5 eV.", "At 633 nm, depending on the polarisation, it reflects 59% across c and 55% along c, a contrast of 4 points.", "The absorption of a small sphere of it in water has no strong, clear peak between 0.5 and 5 eV, but rises to 60 μm² per μm³ by 5 eV. The sphere's plasmon needs ε₁ near −3.5 and a small ε₂.", "From 6.10 eV to 6.82 eV, ε₁ is negative for one polarisation and positive for another, and that is the widest of several such stretches. But to count as hyperbolic it has to be larger in size than ε₂ in both, and no such range is 0.05 eV wide. Within that stretch it comes nearest at 6.28 eV, where ε is 0.42 + 6.0i across c and −0.70 + 6.7i along c.", "r²SCAN puts the filled d bands of Cu too high, so any transitions from them begin too low, in a true metal by some tenths of an eV. These are the figures of the magnetic order that is given, and can change much with that order. The plasma energy and colour can be far off if the moments are false. Its magnetic order, with its orbitals, has less symmetry than the structure, and so adds to any difference between polarisations. Domains, or warmth, would average that part out.", "The remaining notes are on the crystal's structure and ground state.", "The crystal lies 16 meV per atom above another structure of this formula, one built by analogy with a form of Zr₂Cu₂In, in space group P4_2/mnm.", "The magnetic order is undecided, since the lowest states are too close to rank with confidence. DFT often gives a metal weak moments that the real one lacks, so this one's may not be real.", "In its magnetic order, a distortion strains the crystal by up to 0.2%, which is averaged out in the structure that is given."]}, "run_times": {"this_property": ["r²SCAN single point with independent-particle optics (10 atoms, 500 k-points, 148 bands, k·p interpolation between the k-points, spin-polarised): 2.9 min on 16 vCPUs (Intel Xeon)."]}}